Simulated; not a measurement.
{"series": "Ions by the loss of N2 from M(CO)2(N2), in the gas", "what_changes": "the central atom, M", "about": "These values are gathered from the members' own records, and the series may have further members that aren't given here. A pair of members is compared in the methods that have both. The methods disagree on it if two put it in opposite orders, each by more than any stated margin, and it's otherwise too close to tell if one is within that margin. Signs are counted likewise. A percentage is null where the mean size is within the margin. Agreement between methods doesn't show that they're right.", "quantities": [{"quantity": "the threshold at 0 K of dissociative ionisation, in eV", "methods_and_checks": ["A threshold is the least energy that an electron has to bring for the parts at rest, with no barrier or resonance calculated, and a negative one means that the step gives out energy. Single points in PySCF, in a triple-zeta basis with diffuse functions (quadruple zeta for CCSD(T)), on ωB97X-D3(BJ) structures, with a shared spin–orbit shift and, unless the value is vertical, zero-point energy. A member may never have been made. Each ion has the lowest form that any start reached. Other isomers weren't searched for, and may lie lower. The check that follows covers only the members that are marked as within it. On 16 measured thresholds of dissociative ionisation (of halomethanes, three hydrides and three carbonyls), ωB97M-V is off by a mean of 0.25 eV (2.1%), which passes the limit of 3% that was set beforehand, as do its trends."], "members": [{"member": "e⁻ + Mo(CO)2(N2) → Mo(CO)2⁺ + N2 + 2 e⁻", "note": "CCSD(T) is unsure, since its triples move it by 1.06 eV for this value.", "ωB97M-V": 7.75, "PBE0-D3(BJ)": 8.46, "r²SCAN-D4": 8.83, "B2GP-PLYP-D3(BJ)": 8.59, "CCSD(T)": 8.07}, {"member": "e⁻ + W(CO)2(N2) → W(CO)2⁺ + N2 + 2 e⁻", "note": "ωB97M-V is 0.40 eV from CCSD(T) for this value, so the main value is unsure. CCSD(T) is unsure, since its triples move it by 0.70 eV for this value. Its own record has more doubts.", "ωB97M-V": 8.27, "PBE0-D3(BJ)": 8.88, "r²SCAN-D4": 9.14, "B2GP-PLYP-D3(BJ)": 9.08, "CCSD(T)": 8.67}, {"member": "e⁻ + Ru(CO)2(N2) → Ru(CO)2⁺ + N2 + 2 e⁻", "note": "ωB97M-V is 0.47 eV from CCSD(T) for this value, so the main value is unsure.", "ωB97M-V": 7.98, "PBE0-D3(BJ)": 8.36, "r²SCAN-D4": 8.6, "B2GP-PLYP-D3(BJ)": 8.75, "CCSD(T)": 8.46}, {"member": "e⁻ + Ni(CO)2(N2) → Ni(CO)2⁺ + N2 + 2 e⁻", "note": "ωB97M-V is 0.83 eV from CCSD(T) for this value, so the main value is unsure. CCSD(T) is unsure, since its triples move it by 1.41 eV for this value. Its own record has more doubts.", "ωB97M-V": 7.73, "PBE0-D3(BJ)": 8.14, "r²SCAN-D4": 9.19, "B2GP-PLYP-D3(BJ)": 9.91, "CCSD(T)": 8.56}], "agreement": {"margin": 0.05, "all methods": {"on_each_member's_sign": {"agree": 4, "disagree": 0}, "on_each_pair's_order": {"agree": 2, "disagree": 4}}, "PBE0-D3(BJ) against ωB97M-V": {"on_each_member's_sign": {"agree": 4, "disagree": 0}, "on_each_pair's_order": {"agree": 4, "disagree": 1, "too_close_to_tell": 1}, "mean_difference": 0.528, "mean_absolute_difference_as_percent_of_the_mean_size": 6.6, "mean_absolute_difference_in_changes_between_members_as_percent_of_their_mean_size": 64.3}, "r²SCAN-D4 against ωB97M-V": {"on_each_member's_sign": {"agree": 4, "disagree": 0}, "on_each_pair's_order": {"agree": 2, "disagree": 2, "too_close_to_tell": 2}, "mean_difference": 1.01, "mean_absolute_difference_as_percent_of_the_mean_size": 12.7, "mean_absolute_difference_in_changes_between_members_as_percent_of_their_mean_size": 147.6}, "B2GP-PLYP-D3(BJ) against ωB97M-V": {"on_each_member's_sign": {"agree": 4, "disagree": 0}, "on_each_pair's_order": {"agree": 3, "disagree": 2, "too_close_to_tell": 1}, "mean_difference": 1.15, "mean_absolute_difference_as_percent_of_the_mean_size": 14.5, "mean_absolute_difference_in_changes_between_members_as_percent_of_their_mean_size": 230.3}, "CCSD(T) against ωB97M-V": {"on_each_member's_sign": {"agree": 4, "disagree": 0}, "on_each_pair's_order": {"agree": 4, "disagree": 1, "too_close_to_tell": 1}, "mean_difference": 0.508, "mean_absolute_difference_as_percent_of_the_mean_size": 6.4, "mean_absolute_difference_in_changes_between_members_as_percent_of_their_mean_size": 87.0}}}, {"quantity": "the threshold at 0 K of dissociative attachment, with the electron on what remains, in eV", "methods_and_checks": ["A threshold is the least energy that an electron has to bring for the parts at rest, with no barrier or resonance calculated, and a negative one means that the step gives out energy. Single points in PySCF, in a triple-zeta basis with diffuse functions (quadruple zeta for CCSD(T)), on ωB97X-D3(BJ) structures, with a shared spin–orbit shift and, unless the value is vertical, zero-point energy. A member may never have been made. Each ion has the lowest form that any start reached. Other isomers weren't searched for, and may lie lower. Thresholds of attachment aren't checked against measurements."], "members": [{"member": "e⁻ + Mo(CO)2(N2) → Mo(CO)2⁻ + N2", "ωB97M-V": 0.04, "PBE0-D3(BJ)": 0.11, "r²SCAN-D4": 0.12, "B2GP-PLYP-D3(BJ)": 0.12, "CCSD(T)": -0.2}, {"member": "e⁻ + W(CO)2(N2) → W(CO)2⁻ + N2", "note": "In ωB97M-V, W(CO)2⁻ is a mixture of spins (⟨S²⟩ is 1.28, against 0.75 for a pure doublet), and no energy is corrected for that.", "ωB97M-V": -0.38, "PBE0-D3(BJ)": -0.09, "r²SCAN-D4": -0.02, "B2GP-PLYP-D3(BJ)": -0.03, "CCSD(T)": -0.46}, {"member": "e⁻ + Ru(CO)2(N2) → Ru(CO)2⁻ + N2", "ωB97M-V": -0.41, "PBE0-D3(BJ)": -0.46, "r²SCAN-D4": -0.5, "B2GP-PLYP-D3(BJ)": -0.45, "CCSD(T)": -0.5}, {"member": "e⁻ + Ni(CO)2(N2) → Ni(CO)2⁻ + N2", "note": "The double hybrid lies 2.11 eV outside the other functionals' range for this value. Either side may be wrong, as where one determinant describes a species badly. In the reference determinant of CCSD(T), Ni(CO)2⁻ is a mixture of spins (⟨S²⟩ is 1.10, against 0.75 for a pure doublet), which makes CCSD(T) and B2GP-PLYP-D3(BJ) less sure.", "ωB97M-V": 0.04, "PBE0-D3(BJ)": -0.03, "r²SCAN-D4": 0.1, "B2GP-PLYP-D3(BJ)": 2.22, "CCSD(T)": 0.31}], "agreement": {"margin": 0.05, "all methods": {"on_each_member's_sign": {"agree": 1, "disagree": 1, "too_close_to_tell": 2}, "on_each_pair's_order": {"agree": 4, "disagree": 1, "too_close_to_tell": 1}}, "PBE0-D3(BJ) against ωB97M-V": {"on_each_member's_sign": {"agree": 2, "disagree": 0, "too_close_to_tell": 2}, "on_each_pair's_order": {"agree": 4, "disagree": 0, "too_close_to_tell": 2}, "mean_difference": 0.06, "mean_absolute_difference_as_percent_of_the_mean_size": 55.2, "mean_absolute_difference_in_changes_between_members_as_percent_of_their_mean_size": 67.8}, "r²SCAN-D4 against ωB97M-V": {"on_each_member's_sign": {"agree": 1, "disagree": 0, "too_close_to_tell": 3}, "on_each_pair's_order": {"agree": 4, "disagree": 0, "too_close_to_tell": 2}, "mean_difference": 0.102, "mean_absolute_difference_as_percent_of_the_mean_size": 67.8, "mean_absolute_difference_in_changes_between_members_as_percent_of_their_mean_size": 77.4}, "B2GP-PLYP-D3(BJ) against ωB97M-V": {"on_each_member's_sign": {"agree": 1, "disagree": 0, "too_close_to_tell": 3}, "on_each_pair's_order": {"agree": 4, "disagree": 0, "too_close_to_tell": 2}, "mean_difference": 0.643, "mean_absolute_difference_as_percent_of_the_mean_size": 304.6, "mean_absolute_difference_in_changes_between_members_as_percent_of_their_mean_size": 391.5}, "CCSD(T) against ωB97M-V": {"on_each_member's_sign": {"agree": 2, "disagree": 0, "too_close_to_tell": 2}, "on_each_pair's_order": {"agree": 4, "disagree": 0, "too_close_to_tell": 2}, "mean_difference": -0.035, "mean_absolute_difference_as_percent_of_the_mean_size": 78.2, "mean_absolute_difference_in_changes_between_members_as_percent_of_their_mean_size": 87.0}}}]}